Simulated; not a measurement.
{"formula": "Sr2SnSe3F2", "space_group": "Pnma", "property": "band gap", "method": {"name": "HSE06, without phonons or spin–orbit coupling, but for the values that name the coupling", "program": "dft", "known_error": "In our tests on 150 semiconductors to which it gave 1 to 4 eV, HSE06 missed the measured gap by 0.3 eV on average, and was up to about 1 eV too narrow in ionic ones."}, "notes": ["The change that spin–orbit coupling makes to the gap is from HSE06 made self-consistent with it.", "HSE06's band edges weren't searched for again with the coupling, so its gap with that may really be narrower.", "In our tests on 16 gaps under 4 eV, HSE06 with the coupling was 0.2 eV narrower than measured on average, and it can be 1 eV narrower in an ionic crystal."], "caution": "The crystal's structure or ground state is in some doubt; see the notes after the results.", "structure": {"cell": {"a": 6.154, "b": 19.469, "c": 6.141}, "sites": [["Sr", "8d", 0.2458, 0.0688, 0.0042], ["Sn", "4c", 0.3517, 0.25, 0.4205], ["Se", "4c", 0.263, 0.25, 0.009], ["Se", "8d", 0.2418, 0.1301, 0.5122], ["F", "8d", 0.0013, 0.0007, 0.7465]], "relaxed_in": "r²SCAN", "starting_structure": "a measured one from the Crystallography Open Database"}, "values": {"band_gap_eV": 2.47, "gap_type": "direct", "valence_top_at": "Γ", "conduction_bottom_at": "Γ", "least_direct_gap_eV": 2.47, "band_gap_with_spin_orbit_eV": 2.34, "least_direct_gap_with_spin_orbit_eV": 2.34}, "measured": ["Measured on Sr2SnSe3F2 (orthorhombic): band gap 2.24 eV."], "ground_state": {"method": "r²SCAN", "program": "dft", "energy_above_hull_meV_per_atom": 0, "band_gap_eV": 1.91, "band_gap_with_spin_orbit_eV": 1.8, "magnetic_order": "none"}, "notes_on_the_results": {"notes": ["The remaining notes are on the crystal's structure and ground state.", "The ground state's band edges weren't searched for again with spin–orbit coupling, so its gap with that may be too wide."]}, "run_times": {"this_property": ["HSE06 single point with band energies (32 atoms, 12 k-points, bands at 6 k-points): 79 s on 32 vCPUs (AMD EPYC).", "HSE06 single point (32 atoms, 9 k-points): 28 s on 16 vCPUs (AMD EPYC).", "HSE06+SOC single point (32 atoms, 9 k-points): 2.1 min on 32 vCPUs (AMD EPYC).", "Together these used 2.0 vCPU-hours."]}}